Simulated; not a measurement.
{"formula": "BiSbTe3", "space_group": "P2/m", "property": "Seebeck coefficient against doping and temperature", "of": {"carriers": "electrons"}, "method": {"name": "Boltzmann equation at a constant relaxation time, on r²SCAN's bands with spin–orbit coupling and without rVV10", "program": "The DFT code and BoltzTraP2 26.3.1", "known_error": "In our tests on six undoped semimetals at 300 K, it had the wrong sign in four, and missed the measured coefficients by 9 to 177 μV/K. In later tests with the DFT code on ScAs and WSi₂, whose bands overlap by over 1 eV, it had the right signs, and missed their small coefficients by up to 7 μV/K. In our tests on 18 doped crystals with gaps under 1 eV in r²SCAN, it missed 76 measured coefficients by 24 μV/K in the median, and nine in ten by under 100. Our checks add no k-points between the lines that a note describes, so a value can occasionally be off by several times what they show, above all where many bands cross near an edge, as in a supercell."}, "notes": ["Each mass is that of one parabolic band with as many electrons and the same conductivity or Seebeck coefficient. Those are of the electrons alone, and count the undoped crystal's own among them.", "The values without an axis are for grains of all orientations side by side. In so low a symmetry the axes are the conductivity's principal ones, which are found anew at each doping and temperature.", "While one sign of carrier conducts, the coefficient depends on how the relaxation time changes with energy, and not on its length. The second set of values has scattering in proportion to the density of states, which in doped crystals missed measurements by more, nearly always falling short, and sometimes had the wrong sign.", "Doping only moves the Fermi level in the static crystal's bands, which is crude at 10²¹ per cm³. Phonon drag and polarons are left out, and whether the crystal can be so doped or so heated isn't calculated.", "The remaining notes are on the crystal's structure and ground state.", "The ground state's two gaps alone don't show whether spin–orbit coupling has inverted the bands.", "Without spin–orbit coupling, the gap in r²SCAN+rVV10 of a compound of Pb, Bi or Po can be far wider than the real one, as it is in PbTe and Bi₂Te₃.", "With spin–orbit coupling a gap in r²SCAN+rVV10 is usually too narrow, unless the bands are inverted, so it needn't be nearer the real one than the gap without."], "caution": "Some of these results are doubtful; see the notes after them.", "structure": {"cell": {"a": 7.521, "b": 4.338, "c": 10.715, "beta": 103.49}, "sites": [["Bi", "2m", 0.3964, 0, 0.1946], ["Sb", "2n", 0.1015, 0.5, 0.8087], ["Te", "1a", 0, 0, 0], ["Te", "1e", 0.5, 0.5, 0], ["Te", "2m", 0.207, 0, 0.6467], ["Te", "2n", 0.2762, 0.5, 0.3593]], "relaxed_in": "r²SCAN+rVV10", "starting_structure": "an ordered model of a disordered alloy, made by putting other elements into a structure from the Materials Project or the Crystallography Open Database and relaxing it with the learned potential PET-OMat"}, "values": {"net_doping_per_cm3": [1e+18, 1e+19, 1e+20, 1e+21], "seebeck_coefficient_microvolt_per_K": {"300 K": [-15, -191, -56, null], "600 K": [39, -26, -96, null], "900 K": [27, 8, -96, -87]}, "seebeck_coefficient_with_scattering_by_density_of_states_microvolt_per_K": {"300 K": [-131, -139, -45, null], "600 K": [-99, -119, -71, null], "900 K": [-91, -94, -77, 34]}, "seebeck_coefficient_by_axis_microvolt_per_K": {"best conducting": {"300 K": [-47, -194, -54, null], "600 K": [11, -49, -94, null], "900 K": [2, -16, -98, -79]}, "second": {"300 K": [-42, -196, -56, null], "600 K": [14, -48, -96, null], "900 K": [6, -12, -99, -76]}, "third": {"300 K": [219, -123, -77, null], "600 K": [224, 171, -109, null], "900 K": [182, 165, -59, -140]}}, "conductivity_over_relaxation_time_1e18_per_ohm_m_s": {"300 K": [0.47, 1.4, 11, null], "600 K": [3.3, 3.4, 10, null], "900 K": [7.4, 7.4, 11, 49]}, "conductivity_over_relaxation_time_by_axis_1e18_per_ohm_m_s": {"best conducting": {"300 K": [0.65, 2.0, 16, null], "600 K": [4.4, 4.7, 15, null], "900 K": [9.7, 9.9, 15, 62]}, "second": {"300 K": [0.61, 1.9, 16, null], "600 K": [4.3, 4.5, 15, null], "900 K": [9.5, 9.6, 15, 62]}, "third": {"300 K": [0.16, 0.24, 1.8, null], "600 K": [1.2, 1.0, 1.9, null], "900 K": [2.9, 2.7, 2.6, 22]}}, "undoped_seebeck_coefficient_microvolt_per_K": {"300 K": 88, "600 K": 46, "900 K": 29}, "undoped_seebeck_coefficient_with_scattering_by_density_of_states_microvolt_per_K": {"300 K": -84, "600 K": -96, "900 K": -91}, "undoped_seebeck_coefficient_by_axis_microvolt_per_K": {"best conducting": {"300 K": 54, "600 K": 18, "900 K": 4}, "second": {"300 K": 60, "600 K": 21, "900 K": 8}, "third": {"300 K": 288, "600 K": 228, "900 K": 184}}, "undoped_conductivity_over_relaxation_time_1e18_per_ohm_m_s": {"300 K": 0.47, "600 K": 3.3, "900 K": 7.4}, "undoped_conductivity_over_relaxation_time_by_axis_1e18_per_ohm_m_s": {"best conducting": {"300 K": 0.63, "600 K": 4.4, "900 K": 9.7}, "second": {"300 K": 0.59, "600 K": 4.2, "900 K": 9.5}, "third": {"300 K": 0.19, "600 K": 1.3, "900 K": 2.9}}, "undoped_carriers_of_each_sign_per_cm3": {"300 K": 1.5e+18, "600 K": 1.4e+19, "900 K": 4e+19}, "fermi_level_above_the_conduction_band_bottom_eV": {"300 K": [-0.03, 0.02, 0.15, null], "600 K": [-0.01, 0.01, 0.14, null], "900 K": [0.01, 0.02, 0.12, 0.48]}, "conductivity_mass_in_electron_masses": {"300 K": [0.2, 0.21, 0.25, null], "600 K": [0.24, 0.24, 0.27, null], "900 K": [0.28, 0.28, 0.31, 0.58]}, "seebeck_mass_in_electron_masses": {"300 K": [0.46, 0.48, 0.41, null], "600 K": [0.45, 0.45, 0.4, null], "900 K": [0.43, 0.43, 0.43, 1.0]}, "highest_power_factor_over_relaxation_time_1e10_W_per_m_K2_s": {"300 K": 6.9, "600 K": 22, "900 K": 37}, "doping_at_that_power_factor_per_cm3": {"300 K": 8e+20, "600 K": 9e+20, "900 K": 1e+21}, "seebeck_coefficient_at_that_power_factor_microvolt_per_K": {"300 K": -40, "600 K": -67, "900 K": -87}, "with_a_coefficient_of_at_least_100_microvolt_per_K": {"highest_power_factor_over_relaxation_time_1e10_W_per_m_K2_s": {"300 K": 6.5, "600 K": 9.9}, "doping_at_that_power_factor_per_cm3": {"300 K": 3e+19, "600 K": 8e+19}, "seebeck_coefficient_at_that_power_factor_microvolt_per_K": {"300 K": -136, "600 K": -107}}, "gap_of_these_bands_eV": 0.1}, "ground_state": {"method": "r²SCAN+rVV10", "program": "dft", "energy_above_hull_meV_per_atom": 0, "magnetic_order": "none"}, "notes_on_the_results": {"notes": ["The undoped crystal's own electrons and holes change the coefficient by 10 μV/K or more up to 10¹⁹ per cm³ at 300 K, up to 10¹⁹ at 600 K and up to 10²⁰ at 900 K, and the second set's often at heavier doping and lower temperature too. Those values, of which some even have their sign reversed, hang on the gap, and on giving electrons and holes the same relaxation time. r²SCAN usually makes a gap too narrow. HSE06 gives these bands a gap of 0.12 eV.", "The bands have a gap of 0.10 eV, against a gap of 0.49 eV without spin–orbit coupling. A narrow gap or an overlap can change much with the method, and these results with it.", "Within 0.3 eV of their bottom, the conduction bands have minima at a point near k = (0, 0, 0.22) (2 valleys). Here k is in the reciprocal axes of the conventional cell. Valleys with a barrier of under 15 meV between them count as one. Where two bands cross, the interpolation can make the crossing look like a valley.", "The sums count the calculated bands' states within 1.2 eV of the band edges, with BoltzTraP2's limit on the Fermi function's argument (fd._FD_XMAX) set to 60. For the second set, our script finds the mean squared velocity at each energy in bins of 0.005 meV, on up to eight randomly shifted k-meshes.", "BoltzTraP2 interpolated the bands from 2,556 k-points that symmetry leaves distinct, and misses further points near the edges by about 1 meV. The crystal's lattice planes lie up to 10.4 Å apart, so each k-point near a band edge was put on a line of 12 across the zone, at right angles to those planes. As a check, the sums were repeated with lines of half as many, and with a Fourier series that is smoother from one line to the next, and on a coarser mesh of the interpolated bands, each time with other random shifts. That changes the given tables of Seebeck coefficients and conductivities by 2% or less, with a coefficient's size taken as at least 86 μV/K and at most 500.", "The undoped values hang on the gap, and the coefficient above all on the assumption that electrons and holes have the same relaxation time. At 300, 600 and 900 K the two sets disagree even in its sign, so the bands alone don't settle it.", "A null Seebeck coefficient at one doping is where the Fermi level would lie over 0.5 eV beyond the gap, which wasn't calculated.", "The highest power factor is sought among the dopings of 10¹⁷ to 10²¹ per cm³ that give the coefficient the carriers' own sign, and leave the Fermi level within 0.5 eV of the gap. At 300, 600 and 900 K it is still rising at one of those limits. At 300, 600 and 900 K its coefficient is under 100 μV/K in size, so the carriers' own conduction of heat would leave a poor thermoelectric."]}, "run_times": {"this_property": ["r²SCAN single point, 2 runs (10 atoms): 9 s (30 k-points) and 19 s (120 k-points) on 4 vCPUs (AMD EPYC).", "r²SCAN single point with band energies (10 atoms, 72 k-points, bands at 124 k-points): 15 s on 16 vCPUs (AMD EPYC).", "r²SCAN single point with band energies, 2 runs (10 atoms, 72 k-points): 15 s (bands at 11 k-points) and 20 s (bands at 33 k-points) on 4 vCPUs (AMD EPYC).", "r²SCAN+SOC single point with band energies, 14 runs (10 atoms, 60 k-points): from 26 s (bands at 39 k-points) to 3.0 min (bands at 234 k-points) on 16 vCPUs, summing to 25 min.", "BoltzTraP2, band interpolation and Boltzmann transport, 2 runs (10 atoms, 10 bands, 2,556 irreducible k-points): 1.7 to 2.4 min each on 16 vCPUs (AMD EPYC).", "BoltzTraP2, band interpolation and Boltzmann transport, 2 runs (10 atoms, 10 bands): 74 s (2,556 irreducible k-points) and 2.0 min (2,232 irreducible k-points) on 4 vCPUs (AMD EPYC).", "BoltzTraP2, band interpolation and search for valleys (10 atoms, 10 bands, 685 irreducible k-points): 17 s on 4 vCPUs (AMD EPYC).", "Together these used 8.1 vCPU-hours."]}}